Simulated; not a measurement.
{"material": "amorphous Ge₅₀Zn₄₀Al₁₀ oxide", "family": "optical oxide films and glasses", "design": {"base": "Ge", "second": "Al", "second_percent": 10, "third": "Zn", "third_percent": 40, "fourth": null, "fourth_percent": 0}, "nominal_atomic_percent": {"Al": 3.92, "Ge": 19.61, "O": 60.78, "Zn": 15.69}, "method": "One cell of this glass, which learned potentials quenched from the melt and DFT then relaxed. One cell's values scatter about the glass's. Springs kept the hot anions from pairing. So fast a quench leaves more disorder than a real glass has, and the composition may really crystallise or unmix. VASP then calculated the cells in r²SCAN+rVV10 at one k-point, without spin. A learned potential proposes how the ions follow a strain or a field, and directions in which it slides are pinned. That can leave one cell's modulus a fifth too high. The moduli are Voigt's averages, an upper bound. Neighbours are counted within 1.32 times the cation's usual distance to its three nearest anions, and their means are over the cations. The mean bond length averages each kind of bond's median. The formation energy is from the elements' crystals and molecules, with no correction. The electrons' responses are plain r²SCAN's. The spectrum is of independent electrons on a finer mesh, with the empty bands raised by HSE06's shift. Tauc's line is fitted where α is 30,000 to 200,000 per cm, and no gap is given where it ends well below the cells' lowest transitions. The index is at 633 nm, from ε∞ in a finite field, with that spectrum's dispersion.", "check_against_measurements": {"summary": "Against measurements on dense films and bulk glasses of oxides and oxynitrides, this method's mean error, and its root-mean-square error in a change, were: density 1% low and 5% (45 cases); Young's modulus 18% low and 21% (29 cases); index 1% high and 3% (34 cases); dielectric constant κ 3% low and 37% (76 cases); Tauc gap 13% low and 23% (31 cases, and 1 with no value). Over amorphous materials of all sorts, they were 1% high and 2% for 50 bond lengths, and 1% high and 13% for 53 coordination numbers. No formation energy or thermal conductivity was compared.", "properties": {"density": {"bar": "met", "least_change_taken_as_resolved": "12%"}, "Young's modulus": {"bar": "missed, with an error in a change of 21% (23% among films), against a bar of 11% and 64% for predicting no change", "least_change_taken_as_resolved": "26%"}, "refractive index": {"bar": "missed, with an error in a change of 4.1% among films, against a bar of 3.5% and 19% for predicting no change", "least_change_taken_as_resolved": "7%"}, "dielectric constant κ": {"bar": "missed, with an error in a change of 37% (45% among films), against a bar of 15% and 90% for predicting no change", "least_change_taken_as_resolved": "57%"}, "Tauc gap": {"bar": "missed, with an error in a change of 23%, against a bar of 9% and 39% for predicting no change", "least_change_taken_as_resolved": "26%"}, "mean bond length": {"bar": "missed, with an error in a change of 2.7% among films, against a bar of 2% and 22% for predicting no change", "least_change_taken_as_resolved": "4%"}, "mean coordination number": {"bar": "missed, with an error in a change of 13% (15% among films), against a bar of 10% and 69% for predicting no change", "least_change_taken_as_resolved": "17%"}}}, "atoms_in_the_cell": {"Al": 4, "Ge": 20, "O": 62, "Zn": 16}, "density_g_per_cm3": 4.684, "youngs_modulus_gpa": 82.56, "mean_coordination": 4.5, "mean_bond_length_angstrom": 1.882, "formation_energy_ev_per_atom": -1.817, "static_dielectric_constant": 10.521, "refractive_index": 1.828, "tauc_gap_ev": 3.47, "bulk_modulus_gpa": 68.038, "shear_modulus_gpa": 31.809, "electronic_dielectric_constant": 3.25, "hse06_gap_between_levels_at_gamma_ev": 3.033, "failures": [], "structure_from_the_learned_potential": {"cubic_cell_side_angstrom": 10.89, "positions_angstrom": {"Al": [[4.668, 5.254, 7.016], [8.955, 10.271, 4.536], [7.919, 3.493, 7.508], [9.201, 8.256, 8.903]], "Ge": [[9.95, 2.684, 9.196], [2.684, 6.584, 5.244], [5.799, 6.582, 1.217], [5.793, 7.851, 8.989], [9.47, 4.351, 3.392], [1.125, 6.817, 8.957], [6.891, 4.098, 1.027], [4.17, 2.164, 0.037], [0.181, 8.151, 0.638], [2.684, 6.098, 2.058], [3.057, 0.846, 5.994], [9.157, 6.528, 1.673], [4.705, 1.021, 3.196], [1.662, 3.362, 3.353], [0.906, 0.541, 3.937], [7.242, 5.584, 5.474], [5.363, 9.482, 1.313], [3.374, 8.742, 7.157], [9.257, 2.165, 1.208], [4.826, 2.119, 7.896]], "O": [[9.885, 8.264, 2.044], [0.943, 9.757, 0.871], [1.717, 4.54, 1.919], [0.238, 3.885, 4.378], [9.982, 6.033, 3.222], [9.599, 0.498, 1.075], [3.348, 6.05, 3.697], [7.25, 7.31, 5.174], [7.522, 7.209, 1.765], [1.613, 7.468, 2.078], [4.039, 1.564, 1.659], [4.647, 9.053, 8.322], [1.563, 7.789, 10.32], [6.606, 5.515, 10.818], [4.494, 3.917, 8.191], [3.683, 9.706, 0.845], [5.965, 4.949, 2.362], [5.264, 7.918, 2.33], [4.802, 0.818, 6.571], [9.046, 2.367, 6.724], [10.396, 7.026, 8.312], [6.721, 10.057, 0.458], [10.455, 2.95, 0.047], [8.578, 3.7, 9.1], [10.096, 0.688, 4.412], [7.556, 2.488, 0.838], [1.948, 7.8, 7.689], [2.574, 2.678, 10.402], [5.525, 5.059, 5.478], [3.935, 7.726, 5.826], [1.359, 10.682, 9.212], [1.257, 1.769, 2.7], [5.259, 3.508, 0.156], [8.573, 4.755, 1.657], [9.541, 9.398, 7.61], [9.554, 2.697, 2.832], [2.967, 2.139, 7.353], [3.174, 3.377, 4.133], [8.104, 4.395, 4.504], [5.056, 6.36, 8.358], [10.375, 6.44, 0.369], [7.664, 5.167, 7.082], [5.348, 10.338, 2.909], [9.76, 8.793, 5.109], [1.354, 1.356, 5.496], [1.721, 5.207, 9.272], [2.534, 10.151, 6.615], [4.687, 1.279, 9.466], [2.958, 5.302, 6.465], [9.538, 0.989, 9.151], [1.282, 9.768, 3.709], [1.077, 7.178, 5.206], [5.489, 7.822, 10.696], [7.946, 9.805, 3.247], [7.446, 8.061, 8.434], [5.79, 2.137, 4.01], [3.96, 5.973, 0.86], [0.539, 2.907, 8.265], [3.368, 0.572, 4.255], [6.499, 2.445, 7.318], [7.821, 10.685, 5.896], [9.706, 8.906, 10.425]], "Zn": [[2.091, 4.013, 7.711], [4.836, 5.016, 9.885], [8.059, 8.646, 6.399], [8.402, 9.873, 1.362], [4.944, 4.058, 3.814], [0.046, 7.985, 3.717], [6.539, 1.243, 5.622], [6.921, 8.236, 3.469], [10.518, 2.403, 5.61], [2.454, 9.666, 10.3], [0.113, 8.364, 6.595], [2.369, 9.432, 2.208], [8.989, 0.418, 7.408], [1.849, 1.522, 8.923], [10.64, 10.745, 10.367], [1.256, 4.048, 0.009]]}}, "structure_relaxed_by_dft": {"cubic_cell_side_angstrom": 10.846, "positions_angstrom": {"Al": [[4.644, 5.23, 6.999], [8.899, 10.232, 4.534], [7.867, 3.51, 7.503], [9.176, 8.199, 8.872]], "Ge": [[9.882, 2.691, 9.153], [2.684, 6.558, 5.212], [5.784, 6.538, 1.222], [5.764, 7.835, 8.953], [9.433, 4.332, 3.384], [1.128, 6.777, 8.922], [6.866, 4.066, 0.983], [4.153, 2.131, 0.033], [0.223, 8.113, 0.649], [2.671, 6.075, 2.037], [3.039, 0.845, 5.949], [9.126, 6.498, 1.655], [4.706, 1.004, 3.173], [1.658, 3.343, 3.353], [0.865, 0.544, 3.905], [7.204, 5.57, 5.451], [5.364, 9.426, 1.243], [3.362, 8.72, 7.12], [9.229, 2.136, 1.208], [4.799, 2.098, 7.867]], "O": [[9.849, 8.238, 2.029], [0.968, 9.736, 0.859], [1.703, 4.52, 1.915], [0.236, 3.883, 4.374], [9.929, 6.023, 3.223], [9.593, 0.47, 1.102], [3.356, 6.019, 3.666], [7.198, 7.296, 5.152], [7.49, 7.189, 1.756], [1.614, 7.46, 2.067], [4.0, 1.6, 1.677], [4.626, 9.053, 8.294], [1.598, 7.747, 10.281], [6.573, 5.502, 10.751], [4.466, 3.898, 8.168], [3.686, 9.716, 0.807], [5.94, 4.915, 2.338], [5.214, 7.878, 2.315], [4.781, 0.801, 6.535], [9.024, 2.385, 6.762], [10.351, 6.96, 8.288], [6.743, 10.014, 0.418], [10.419, 2.933, 0.049], [8.514, 3.726, 9.103], [10.029, 0.696, 4.427], [7.527, 2.446, 0.826], [1.935, 7.774, 7.652], [2.559, 2.658, 10.351], [5.493, 5.034, 5.459], [3.94, 7.703, 5.795], [1.333, 10.604, 9.116], [1.238, 1.763, 2.665], [5.251, 3.473, 0.123], [8.542, 4.727, 1.641], [9.531, 9.36, 7.603], [9.512, 2.674, 2.835], [2.947, 2.125, 7.32], [3.169, 3.347, 4.144], [8.067, 4.367, 4.502], [5.009, 6.356, 8.324], [10.376, 6.388, 0.378], [7.626, 5.183, 7.071], [5.34, 10.28, 2.855], [9.712, 8.762, 5.103], [1.348, 1.377, 5.451], [1.758, 5.176, 9.243], [2.493, 10.105, 6.56], [4.669, 1.229, 9.427], [2.941, 5.278, 6.437], [9.465, 0.991, 9.15], [1.264, 9.726, 3.691], [1.075, 7.154, 5.181], [5.451, 7.811, 10.664], [7.902, 9.777, 3.236], [7.422, 8.029, 8.398], [5.79, 2.127, 3.986], [3.938, 5.931, 0.826], [0.526, 2.905, 8.228], [3.362, 0.545, 4.217], [6.473, 2.44, 7.291], [7.776, 10.633, 5.902], [9.692, 8.846, 10.39]], "Zn": [[2.091, 3.982, 7.67], [4.725, 5.018, 9.873], [8.032, 8.589, 6.394], [8.405, 9.783, 1.356], [4.929, 4.036, 3.792], [0.025, 7.943, 3.711], [6.517, 1.243, 5.602], [6.84, 8.236, 3.465], [10.49, 2.415, 5.638], [2.452, 9.633, 10.228], [0.16, 8.392, 6.568], [2.394, 9.447, 2.201], [8.927, 0.41, 7.413], [1.817, 1.5, 8.886], [10.604, 10.699, 10.325], [1.245, 4.037, 0.008]]}}, "run_times": ["melt and quench on the learned potential PET-MAD-S 1.6, 6 runs (102 atoms): 2,289 to 3,006 s each on 16 vCPUs (AMD EPYC, Intel Xeon).", "r²SCAN+rVV10 relaxation in VASP, 6 runs (102 atoms): 550 to 2,460 s each on 16 vCPUs (AMD EPYC, Intel Xeon).", "r²SCAN response to a field in VASP, 4 runs (102 atoms): 1,514 to 2,865 s each on 16 vCPUs (AMD EPYC, Intel Xeon).", "r²SCAN+rVV10 force constants in VASP, 4 runs (102 atoms): 1,132 to 1,960 s each on 16 vCPUs (AMD EPYC).", "r²SCAN+rVV10 elastic constants in VASP, 6 runs (102 atoms): 1,678 to 2,892 s each on 16 vCPUs (AMD EPYC, Intel Xeon).", "HSE06 levels in VASP, 4 runs (102 atoms): 215 to 306 s each on 16 vCPUs (AMD EPYC, Intel Xeon).", "r²SCAN optical spectrum in VASP, 4 runs (102 atoms): 1,299 to 2,030 s each on 16 vCPUs (AMD EPYC, Intel Xeon)."]}